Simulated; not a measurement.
{"formula": "SrCuAu11", "space_group": "C2/m", "property": "plasma frequency and Fermi velocity", "method": {"name": "r²SCAN", "program": "The DFT code and BoltzTraP2 26.3.1", "known_error": "In our tests on 28 metals, its plasma frequencies missed the measured ones by 13% in the median and were mostly too high, most of all in the magnets Fe and FeSn, at 1.7 and 2.6 times the measured."}, "notes": ["BoltzTraP2 interpolated the bands from 5392 irreducible k-points. The sums over the Fermi surface are at 300 K, without spin–orbit coupling. The plasma frequency is Drude's, unscreened. All electrons are taken to have one mean free path λ, which isn't calculated. Correlations that make electrons heavier are left out."], "values": {"plasma_frequency_eV": 5.05, "rms_fermi_velocity_1e5_m_per_s": 8.83, "resistivity_times_mean_free_path_1e-16_ohm_m2": 18.1, "lowest_plasma_frequency_eV": 4.56, "highest_plasma_frequency_eV": 5.46, "resistivity_times_mean_free_path_along_best_axis_1e-16_ohm_m2": 16.1, "resistivity_times_mean_free_path_along_worst_axis_1e-16_ohm_m2": 20.7}, "structure": {"cell": {"a": 5.583, "b": 13.335, "c": 7.089, "beta": 111.87}, "sites": [["Sr", "2a", 0, 0, 0], ["Cu", "2d", 0, 0.5, 0.5], ["Au", "2c", 0, 0, 0.5], ["Au", "4e", 0.25, 0.25, 0], ["Au", "8j", 0.099, 0.3936, 0.2217], ["Au", "8j", 0.1887, 0.1698, 0.3553]], "relaxed_in": "r²SCAN", "starting_structure": "a calculated one from the Alexandria database"}, "ground_state": {"method": "r²SCAN", "program": "dft", "energy_above_hull_meV_per_atom": 10, "magnetic_order": "none"}, "notes_on_the_results": {"notes": ["The plasma frequency is 5.46 eV along c, 5.08 along b and 4.56 normal to the bc plane, with a root mean square of 5.05. On their own k-mesh, these sums have 0.24 states per eV and atom at the Fermi level.", "The resistivity times λ is 16.1 × 10⁻¹⁶ Ω m² at 4° from c, 18.0 along b and 20.7 at 4° from the normal to the bc plane, with a harmonic mean of 18.1."]}, "run_times": {"this_property": ["r²SCAN single point with band energies, 19 runs (13 atoms, 240 k-points): from 22 s (bands at 114 k-points) to 69 s (bands at 615 k-points) on 16 vCPUs, summing to 12 min.", "BoltzTraP2, band interpolation and Boltzmann transport, 4 runs (13 atoms, 5 bands): from 8 s (114 irreducible k-points) to 23 s (1,845 irreducible k-points) on 4 vCPUs (Intel Xeon), summing to 52 s.", "BoltzTraP2, band interpolation and Boltzmann transport (13 atoms, 5 bands, 5,392 irreducible k-points): 2.1 min on 32 vCPUs (AMD EPYC).", "Together these used 4.5 vCPU-hours."]}}